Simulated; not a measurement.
{"formula": "LaPdScS3", "space_group": "P2_1/m", "property": "optical response and colour of a metal", "method": {"name": "r²SCAN", "program": "dft", "known_error": "In our tests on 21 metals, its reflectance near 633 nm missed the measured one by 4 percentage points in the median, but by 19 to 28 in copper, TiN and AuAl₂, and in an earlier test by 38 in VN."}, "notes": ["The spectrum is that of independent particles, without local fields or spin–orbit coupling. The free electrons' damping isn't calculated, but taken as 0.1 eV. The transitions between bands are smeared by 0.1 eV, and their lifetimes, which would smooth peaks and dips, are left out.", "A reflectance is a flat surface's at normal incidence, and the colour is that of its mirror reflection in daylight. They and ε are means over polarisations. The film is free-standing and has that mean ε, and the sunlight is AM1.5G. The sphere is far smaller than the wavelength, and a value for a range is a mean over photon energy.", "r²SCAN misplaces the f levels of La, so the transitions from or to them are unreliable."], "caution": "Some of these results are doubtful; see the notes after them.", "structure": {"cell": {"a": 7.553, "b": 3.87, "c": 8.696, "beta": 106.8}, "sites": [["La", "2e", 0.2245, 0.25, 0.2601], ["Pd", "2e", 0.1279, 0.25, 0.5739], ["Sc", "2e", 0.6892, 0.25, 0.1739], ["S", "2e", 0.0855, 0.25, 0.8549], ["S", "2e", 0.5639, 0.25, 0.863], ["S", "2e", 0.6947, 0.25, 0.4673]], "relaxed_in": "r²SCAN", "starting_structure": "a calculated one from the Alexandria database"}, "values": {"unscreened_plasma_energy_of_free_electrons_eV": null, "polarisation_of_plasmon_and_onset": "none, as they are those of the mean ε", "lowest_plasmon_eV": null, "interband_onset_eV": null, "reflectance_percent": {"450 nm": 34, "550 nm": 32, "633 nm": 31, "650 nm": 31}, "permittivity_at_633_nm": {"ε1": 11, "ε2": 4.2}, "interband_ε2": {"0.5 eV": 12, "0.75 eV": 2.4, "1 eV": 3.2, "1.25 eV": 2.3, "1.5 eV": 2.2, "2 eV": 4.3, "3 eV": 8.6, "5 eV": 7.9}, "colour_CIELAB": {"L*": 63, "a*": -1, "b*": -3, "C*": 3}, "sunlight_absorbed_by_an_opaque_piece_percent": 70, "daylight_through_a_10_nm_film_percent": 51, "width_of_hyperbolic_range_eV": 0.0, "absorption_of_a_small_sphere_in_water_um2_per_um3": {"400 to 700 nm": 7.4, "700 to 1350 nm": 2.6}, "mean_interband_ε2_from_800_to_2500_nm": 3.2}, "ground_state": {"method": "r²SCAN", "program": "dft", "energy_above_hull_meV_per_atom": 70, "magnetic_order": "none"}, "notes_on_the_results": {"notes": ["In this method it is a semimetal, whose few free carriers depend on how the Fermi level is smeared. Their plasma energy comes out about 0.8 eV (1.1 at 8° from a, 0.7 along b and 0.6 nearly perpendicular to the ab plane), which is too rough to count as a value, and the plasmon gets none either.", "Up to 8 eV, the mean ε₂ of the transitions between bands has a local peak of 8.6 at 3.0 eV. It is already over 1 at 0.3 eV, the lowest energy that is looked at, so no onset is given.", "At 633 nm, depending on the polarisation, the reflectance runs from 28 to 34%, a contrast of 6 points.", "Between 0.5 and 5 eV, a small sphere of it in water absorbs with its most prominent peak at 0.75 eV, where its cross-section for each volume is 6.4 μm² per μm³ and ε is −2.3 + 4.5i for the polarisation that absorbs most. By 5 eV that cross-section has risen further, to 36. The sphere's plasmon needs ε₁ near −3.5 and a small ε₂.", "From 0.3 eV, the lowest energy that is looked at, to 0.80 eV, ε₁ is negative for one polarisation and positive for another, and that is the widest of several such stretches. But to count as hyperbolic it has to be larger in size than ε₂ in both, and no such range is 0.05 eV wide. Within that stretch it comes nearest at 0.64 eV, where ε is −7.9 + 9.2i along b and 9.0 + 1.1i nearly perpendicular to the ab plane.", "The remaining notes are on the crystal's structure and ground state.", "The ground state's bands, in r²SCAN, touch or overlap only slightly, and that functional can close a real gap."]}, "run_times": {"this_property": ["r²SCAN single point with independent-particle optics (12 atoms, 240 k-points, 120-point k-mesh for the optics, 173 bands, k·p interpolation between the k-points): 42 s on 16 vCPUs (AMD EPYC)."]}}